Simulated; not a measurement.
{"formula": "ScGeSbO6", "space_group": "P4_2nm", "property": "point defect", "of": {"defect": "N on O's site", "site": ["O", "4c", 0.184, 0.184, 0.4934]}, "method": {"name": "DD-RSH-CAM supercell at one k-point, with the atoms held where r²SCAN left them after a search in PBEsol, and corrected for its size", "program": "Our DFT code for the hybrid's energies, with VASP 6.6.1 for the search and the defect's orbitals, our DFT code for the band gap and the permittivities, and pydefect 0.10.1 for the correction", "known_error": "Four deep acceptors' levels were 0.4 to 1.2 eV deeper than measured. Those checks against measurement, and any on this hybrid's levels in the notes, took its energies from VASP, and weren't repeated with our DFT code's, which are used here."}, "notes": ["Only the nearest neighbours are listed, so longer bonds may be left out.", "The remaining notes are on the crystal's structure and ground state.", "The gap in r²SCAN is typically 20 to 30% too narrow, by our tests."], "caution": "Some of these results are doubtful; see the notes after them.", "values": {"host_band_gap_eV": 5.11, "stable_charges": [1, 0, -1], "transition_levels": [{"charges": "+1/0", "above_valence_band_eV": null, "below_conduction_band_eV": null}, {"charges": "0/-1", "above_valence_band_eV": 3.24, "below_conduction_band_eV": 1.87}]}, "structure": {"cell": {"a": 4.631, "c": 9.16}, "sites": [["Sc", "2a", 0, 0, 0], ["Ge", "2a", 0, 0, 0.332], ["Sb", "2a", 0, 0, 0.6668], ["O", "4c", 0.184, 0.184, 0.4934], ["O", "4c", 0.1955, 0.1955, 0.1784], ["O", "4c", 0.2069, 0.2069, 0.8257]], "relaxed_in": "r²SCAN", "starting_structure": "a calculated one from the Alexandria database"}, "ground_state": {"method": "r²SCAN", "program": "our DFT code", "energy_above_hull_meV_per_atom": 48, "magnetic_order": "none"}, "notes_on_the_results": {"notes": ["Charges from +1 to −1 were calculated, in a supercell of 90 atoms whose images lie 10.3 Å apart. There, at one mean-value k-point, away from Γ, VASP relaxed eleven defect structures with PBEsol, and then, with r²SCAN, the best at each charge that the defect held. A relaxation stops, often at its first step in the second functional, once it is predicted to gain under 4 meV more in the first or 8 meV in the second, and that gain is counted. One that runs out of steps may have up to 50 meV left. The size correction (after Kumagai and Oba) uses a static permittivity of 12.4 to 14.9 by axis. Of three sites it is on the one that is lowest at a charge of −1, by 0.00 and 0.04 eV in PBEsol. Its other charges were started only there, and on another site its levels may differ.", "VASP then ran DD-RSH-CAM on three of the defect's structures and on the perfect cell, with the atoms held. Those are the states that were stable in r²SCAN or might become so, and the hybrid hasn't tested any other charge. The valence-band top is the perfect cell's highest level, moved by r²SCAN's step from its k-point to the true top, and the gap of 5.1 eV is DD-RSH-CAM's by our DFT code. These values leave out spin–orbit coupling, which hardly changes the ground state's gap. DD-RSH-CAM's share of exact exchange falls from 100% at short range to 24% at long range, which is the inverse of the crystal's electronic permittivity, and is half way between at 0.3 Å. Our DFT code then ran each of VASP's DD-RSH-CAM supercells again, with its own PAW files, starting from VASP's spins, and sought no other spin. The hybrid's energies and forces, the potentials for its size corrections and the perfect cell's levels are all our DFT code's. VASP's runs give only the shapes and heights of the defect's orbitals, which decide whether a state counts, and the atoms' shares of the spin.", "As the Fermi level rises through the gap, the defect's charge goes from +1 to 0, then −1. (0/−1) lies 3.24 eV above the valence-band top and 1.87 eV below the conduction-band bottom.", "Counting from the valence-band top, the study from r²SCAN's energies, in HSE06's gap of 3.8 eV, has (0/−1) at 2.15 eV. That puts (0/−1) 1.64 eV below HSE06's conduction-band bottom.", "At a charge of −1, it has 1 Ge at 1.85 Å, 1 Sb at 1.96 Å and 1 Sc at 2.02 Å, where O had 1 Ge at 1.91 Å, 1 Sb at 1.99 Å and 1 Sc at 2.07 Å. At a charge of 0, with one unpaired electron and 80% of the atoms' spin on one N, it has 1 Ge at 1.93 Å, 1 Sb at 2.06 Å and 1 Sc at 2.14 Å, where O had 1 Ge at 1.91 Å, 1 Sb at 1.99 Å and 1 Sc at 2.07 Å. At a charge of +1, it has 1 O at 1.74 Å, 1 Ge at 1.87 Å and 1 Sb at 1.98 Å, where O had 1 Ge at 1.91 Å, 1 Sb at 1.99 Å and 1 Sc at 2.07 Å (of which 1 Sc is now 2.58 Å away), and lies 0.4 Å off the site.", "At a charge of +1, DD-RSH-CAM leaves a force of 0.8 eV/Å, net of any in the perfect cell, on an atom, so that state might gain up to some tenths of an eV by relaxing.", "In the study in r²SCAN, the last hole at a charge of +1 is bound hardly more deeply, if at all, than one that traps itself in the perfect crystal, which gains 0.27 eV with its self-interaction avoided. So it may belong or pass to the host, and that charge may not be stable. In our tests on nine oxides of Zn, Cd or main-group metals, DD-RSH-CAM's gap was always wider than the measured one, by 0.7 eV on average. So this gap may be too wide, and levels may lie nearer one edge or both than is given.", "With two or more holes, this defect may have a lower structure than the search found, since the atoms around it can then bond or move in more ways than were tried. So the values that this is likeliest to change aren't given, and the others are for the structures that were found.", "The remaining notes are on the crystal's structure and ground state.", "The crystal lies 48 meV per atom above another structure of this formula, one from our own calculations in space group P321."]}, "run_times": {"this_property": ["Our DFT code, r²SCAN DFPT permittivity and Born charges with their ground state (18 atoms, 64 k-points, further k-points of its own for the field's response): 14 s on 16 vCPUs (AMD EPYC).", "Our DFT code, RPA@r²SCAN dielectric matrix at one q-point with its ground state (18 atoms, 4 k-points, 820 empty bands, 150 eV screening cutoff): 9 s on 16 vCPUs (AMD EPYC).", "Our DFT code, DD-RSH-CAM single point (18 atoms, 75 k-points): 25 s on 16 vCPUs (AMD EPYC).", "Our DFT code, r²SCAN single point (18 atoms, 75 k-points): 6 s on 4 vCPUs (AMD EPYC).", "Our DFT code, HSE06 single point (18 atoms, 75 k-points): 30 s on 16 vCPUs (AMD EPYC).", "Our DFT code, r²SCAN single point with band energies (18 atoms, 128 k-points, bands at 4 k-points): 9 s on 4 vCPUs (AMD EPYC).", "Our DFT code, r²SCAN DFPT Γ-point phonons, permittivity and Born charges with their ground state (18 atoms, 64 k-points, further k-points of its own for the field's response): 41 s on 16 vCPUs (AMD EPYC).", "pydefect, finite-size charge corrections, 14 runs: 2 to 5 s each on 4 vCPUs, summing to 33 s.", "Our DFT code, DD-RSH-CAM single point of a supercell, 4 runs (90 atoms, 1 k-point): from 3.2 min to 20 min (spin-polarised) on 4 vCPUs (Intel Xeon), summing to 45 min.", "Its runs, timed or not, include those on the perfect crystal, and the semilocal search for the defect's structures."]}}